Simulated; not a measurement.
{"formula": "Sc2Ni3Ge4", "space_group": "Cmce", "property": "Bader charges", "method": {"name": "r²SCAN, with Bader's analysis of the density", "program": "our DFT code", "known_error": "In our tests on over 100 crystals, our DFT code's and VASP's mean charges of an element differed by 0.01 e in the median, and by about 0.3 e at most, in perchlorates, where our DFT code's match a calculation with all the electrons."}, "notes": ["Sites are numbered by element in the order of the structure's list, and are given only where an element's atoms differ by 0.05 e or more.", "A Bader charge is not an oxidation state: in a salt it's usually smaller, and in an alloy it also counts how the atoms share the space.", "Our own script averages the atoms' charges, and gives any maximum of the density on a bond between two like atoms of a non-metal or metalloid to those atoms.", "Electrons between the atoms, as in an electride, count as an atom's unless the density has a maximum there."], "values": {"mean_charges_e": {"Sc": 1.54, "Ni": -0.4, "Ge": -0.47}, "charges_of_unlike_sites_e": {"Ge1": -0.54, "Ge2": -0.39}, "mean_basin_volumes_Å3": {"Sc": 11.0, "Ni": 13.3, "Ge": 17.5}}, "structure": {"cell": {"a": 5.4, "b": 13.941, "c": 7.017}, "sites": [["Sc", "8f", 0, 0.1093, 0.4063], ["Ni", "4a", 0, 0, 0], ["Ni", "8e", 0.25, 0.2723, 0.25], ["Ge", "8e", 0.25, 0.4422, 0.25], ["Ge", "8f", 0, 0.182, 0.0289]], "relaxed_in": "r²SCAN", "starting_structure": "a calculated one from the Alexandria database"}, "ground_state": {"method": "r²SCAN", "program": "our DFT code", "energy_above_hull_meV_per_atom": 40, "magnetic_order": "none"}, "run_times": {"this_property": ["Our DFT code, r²SCAN single point with Bader charges (18 atoms, 360 k-points): 34 s on 16 vCPUs (Intel Xeon)."]}}